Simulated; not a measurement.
{"series": "Capture at the levels of Si_As–v_As in zinc-blende GaAs", "what_changes": "the charge", "about": "These values are gathered from the members' own records, and the series may have further members that aren't given here. A pair of members is compared in the methods that have both. The methods disagree on it if two put it in opposite orders, each by more than any stated margin, and it's otherwise too close to tell if one is within that margin. Signs are counted likewise. A percentage is null where the mean size is within the margin. Agreement between methods doesn't show that they're right.", "quantities": [{"quantity": "the level above the valence band, in eV", "methods_and_checks": ["DFT, in supercells of 120 to 224 sites, with the screened hybrid HSE06, r²SCAN with 1/ε∞ of exact exchange (DD-r²SCAN), the middle-range hybrid HISS and plain r²SCAN. Each has its own band edges and its own curves, along the line between the two charges' minima. A small v is a vacancy. HSE06's levels passed their lab check, missing 55 measured ones, mostly in Si, Ge and GaN, by 0.13 eV on average (10% of the gap), while HISS's and r²SCAN's failed it. HSE06's differences within a host missed by 0.14 eV, nearly their own mean size, its only three in oxides were about 0.4 eV too shallow, and no gate oxide or silicon nitride was checked."], "members": [{"member": "(+2/+1)", "note": "+1 is never the stable charge. Its own record has further notes.", "r²SCAN": 0.18}, {"member": "(+1/0)", "note": "+1 is never the stable charge. Its own record has further notes. It's outside the gap in r²SCAN.", "HSE06": 0.1, "DD-r²SCAN": 0.15, "HISS": 0.42, "r²SCAN": -0.09}, {"member": "(0/-1)", "note": "-1 is never the stable charge. Its own record has further notes.", "HSE06": 1.11, "DD-r²SCAN": 1.06, "HISS": 1.35, "r²SCAN": 0.83}, {"member": "(-1/-2)", "note": "-1 is never the stable charge. Its own record has further notes.", "HSE06": 0.94, "DD-r²SCAN": 1.01, "HISS": 1.28}]}, {"quantity": "the mean of the two charges' relaxation energies, in eV", "methods_and_checks": ["DFT, in supercells of 120 to 224 sites, with the screened hybrid HSE06, r²SCAN with 1/ε∞ of exact exchange (DD-r²SCAN), the middle-range hybrid HISS and plain r²SCAN. Each has its own band edges and its own curves, along the line between the two charges' minima. A small v is a vacancy. These missed their lab check: 20 in HSE06, mostly in GaN, were too large by 0.17 eV on average (53% of their mean), as an offset and not a factor, though changes within a host were good to 28%."], "members": [{"member": "(+2/+1)", "note": "+1 is never the stable charge. Its own record has further notes."}, {"member": "(+1/0)", "note": "+1 is never the stable charge. Its own record has further notes. HSE06's, DD-r²SCAN's, HISS's and r²SCAN's rest on an extended curve."}, {"member": "(0/-1)", "note": "-1 is never the stable charge. Its own record has further notes."}, {"member": "(-1/-2)", "note": "-1 is never the stable charge. Its own record has further notes."}]}, {"quantity": "the classical barrier to capturing an electron, in eV, where the level is in the gap and the curves give one under 2.5", "methods_and_checks": ["DFT, in supercells of 120 to 224 sites, with the screened hybrid HSE06, r²SCAN with 1/ε∞ of exact exchange (DD-r²SCAN), the middle-range hybrid HISS and plain r²SCAN. Each has its own band edges and its own curves, along the line between the two charges' minima. A small v is a vacancy. These missed their lab check: half of 16 in HSE06 were 0.12 to 2.3 eV where the measured activation energy is under 0.09, so a high one doesn't show that the real capture is slow."], "members": [{"member": "(+2/+1)", "note": "+1 is never the stable charge. Its own record has further notes. HSE06's is not found, as the level stops moving."}, {"member": "(+1/0)", "note": "+1 is never the stable charge. Its own record has further notes. HSE06's is not found, as the level stops moving."}, {"member": "(0/-1)", "note": "-1 is never the stable charge. Its own record has further notes.", "HSE06": 0.03, "DD-r²SCAN": 0.02, "HISS": 0.01, "r²SCAN": 0.06}, {"member": "(-1/-2)", "note": "-1 is never the stable charge. Its own record has further notes.", "HSE06": 0.02, "DD-r²SCAN": 0.04, "HISS": 0.02}], "agreement": {"margin": 0.03, "all methods": {"on_each_member's_sign": {"agree": 0, "disagree": 0}, "on_each_pair's_order": {"agree": 0, "disagree": 0}}, "DD-r²SCAN against HSE06": {"on_each_member's_sign": {"agree": 0, "disagree": 0}, "on_each_pair's_order": {"agree": 0, "disagree": 0}, "mean_difference": 0.005, "mean_absolute_difference_as_percent_of_the_mean_size": null, "mean_absolute_difference_in_changes_between_members_as_percent_of_their_mean_size": null}, "HISS against HSE06": {"on_each_member's_sign": {"agree": 0, "disagree": 0}, "on_each_pair's_order": {"agree": 0, "disagree": 0}, "mean_difference": -0.01, "mean_absolute_difference_as_percent_of_the_mean_size": null, "mean_absolute_difference_in_changes_between_members_as_percent_of_their_mean_size": null}}}, {"quantity": "the classical barrier to capturing a hole, in eV, where the level is in the gap and the curves give one under 2.5", "methods_and_checks": ["DFT, in supercells of 120 to 224 sites, with the screened hybrid HSE06, r²SCAN with 1/ε∞ of exact exchange (DD-r²SCAN), the middle-range hybrid HISS and plain r²SCAN. Each has its own band edges and its own curves, along the line between the two charges' minima. A small v is a vacancy. These missed their lab check: half of 16 in HSE06 were 0.12 to 2.3 eV where the measured activation energy is under 0.09, so a high one doesn't show that the real capture is slow."], "members": [{"member": "(+2/+1)", "note": "+1 is never the stable charge. Its own record has further notes. HISS's rests on an extended curve.", "HSE06": 0.01, "DD-r²SCAN": 0.01, "HISS": 0.0, "r²SCAN": 0.05}, {"member": "(+1/0)", "note": "+1 is never the stable charge. Its own record has further notes. DD-r²SCAN's rests on an extended curve.", "HISS": 0.07}, {"member": "(0/-1)", "note": "-1 is never the stable charge. Its own record has further notes. HSE06's is not found, as the level stops moving. HISS's rests on an extended curve."}, {"member": "(-1/-2)", "note": "-1 is never the stable charge. Its own record has further notes. HSE06's is 0.5 to 1.0, by where the extension begins."}]}]}